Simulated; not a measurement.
{"formula": "AlO(OH)", "space_group": "Pmn2_1", "property": "relaxed structure and ground state", "method": {"name": "LAK", "program": "VASP 6.6.1", "in_general": "The crystal is relaxed with density functional theory in VASP, a plane-wave PAW code, using LAK, a meta-GGA functional, with spin. DFT starts from a learned potential's guess (PET-MAD or PET-OMat) where that lies near the starting structure, and from the starting structure too where the guess goes far. A few collinear magnetic orders are tried wherever a moment survives, and the relaxation keeps the starting symmetry unless such an order lowers it. All this is at 0 K, for perfectly ordered crystals, without zero-point energy, spin–orbit coupling, a Hubbard U or long-range dispersion forces. VASP gives the energies, forces and stresses, and our own optimiser moves the atoms and the cell, with the stress corrected for the finite cutoff."}, "values": {"volume_Å3_per_atom": 7.2, "density_g_per_cm3": 3.46, "formation_energy_eV_per_atom": -2.456, "band_gap_eV": 6.84, "least_direct_gap_eV": 6.92, "magnetic_order": "none"}, "structure": {"cell": {"a": 2.839, "b": 4.272, "c": 4.748}, "sites": [["Al", "2a", 0, 0.2183, 0], ["O", "2a", 0, -0.0035, 0.3373], ["O", "2a", 0, 0.5065, 0.6451], ["H", "2a", 0, 0.3191, 0.5197]], "relaxed_in": "LAK", "starting_structure": "a measured one from the Crystallography Open Database", "before_relaxation": {"space_group": "Pmn2_1", "cell": {"a": 2.832, "b": 4.224, "c": 4.712}, "sites": [["Al", "2a", 0, 0.2251, 0], ["O", "2a", 0, 0.0013, 0.344], ["O", "2a", 0, 0.5008, 0.647], ["H", "2a", 0, 0.3002, 0.5166]]}}, "measured": ["Measured at an unlisted temperature: a = 2.832 Å, b = 4.224 Å and c = 4.712 Å (Komatsu et al., Physics and Chemistry of Minerals 38, 727, 2011; COD 1544547). That crystal was made under high pressure. The relaxed volume is 2.2% larger. In the measured cell, the relaxed fractional coordinates put every atom within 0.09 Å of its measured place."], "notes_on_the_results": {"notes": ["Relaxed AlO(OH): space group Pmn2_1, 8 atoms in the primitive cell, 7.20 Å³ per atom, 3.46 g/cm³", "Neighbours: Al has 6 O (3 at 1.86, 2 at 1.97 and 1 at 2.09 Å) [AlO₆ octahedron, uneven bonds, angles 84 to 100°]. O1 has 1 H at 1.63 Å on another atom and 3 Al at 1.86 Å. O2 has 1 H at 1.00 Å and 3 Al (2 at 1.97 and 1 at 2.09 Å). H has 1 O at 1.00 Å, and faces 1 O at 1.63 Å (O–H···O 176°). The shortest Al–Al distance is 2.84 Å.", "Formation energy: −2.456 eV per atom, from fcc Al (space group Fm-3m), O₂ molecules and H₂ molecules.", "Magnetism: no moments survive from a start with parallel spins.", "Band gap (LAK): 6.84 eV, indirect, from the zone-boundary point k = (0, 0.5, 0) to Γ. The least direct gap is 6.92 eV, at Γ. Here k is in the reciprocal axes of the conventional cell."]}, "run_times": {"this_calculation": ["VASP, LAK single point, 2 runs (8 atoms): 52 s (90 k-points, spin-polarised, light settings) and 60 s (350 k-points) on 4 vCPUs (AMD EPYC).", "The learned potential PET-OMat, finite-difference Hessian to precondition DFT's relaxation (8 atoms): 12 s on 4 vCPUs (AMD EPYC).", "VASP, LAK relaxation (8 atoms, 90 k-points, 4 steps): 1.8 min on 4 vCPUs (AMD EPYC).", "VASP, LAK single point with band energies (8 atoms, 144 k-points, bands at 192 k-points): 2.9 min on 4 vCPUs (AMD EPYC).", "Together these used 27 vCPU-minutes."]}}